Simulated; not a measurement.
{"formula": "SrCaZnSb2", "space_group": "Cmc2_1", "property": "lattice thermal conductivity", "of": {"temperature_K": 600}, "method": {"name": "the phonons' Boltzmann equation with three-phonon, four-phonon and isotope scattering, and wave-like tunnelling between branches, on forces from r²SCAN+rVV10", "program": "The DFT code, phono3py 4.13 and FourPhonon 1.3, with our own scripts for the force constants", "known_error": "In our test of r²SCAN near 300 K on 7 crystals with such strongly damped phonons, it was typically a factor of 1.4 from the measured value, and mostly too low."}, "notes": ["The crystal is taken as perfectly ordered, and any mixing of its elements on one kind of site, as in a solid solution, would usually lower the conductivity, and greatly if their masses differ widely.", "The conductivity is a mean over directions, for the perfect lattice as it is at 0 K, whether or not that survives to this temperature.", "The force constants were fitted to the forces in 142 randomly displaced supercells, with Born charges found by perturbation theory with r²SCAN.", "The strongest bonds set the cubic forces' share, which says little of a loosely held atom.", "The carriers' medians are weighted by the heat that each mode carries, and that of the free path needn't be the product of the other two. These medians follow whichever modes still carry the heat, so more scattering can raise them.", "Branches are counted from the lowest at each wavevector.", "The phonons' mesh has 810 wavevectors, and a listed mode's share of the heat is that of all its equivalent wavevectors together. The modes nearest Γ also stand for the longer waves that the mesh misses, so their shares, and those of the lowest frequencies, depend on the mesh. The four-phonon rates are sampled at random, so the lifetime and share of a mode that is scattered mostly that way can be far off.", "Tunnelling between branches is in the conductivity, and is left out of the shares of the heat and of the medians.", "An element's sites are numbered in the order in which the structure lists them.", "Wavevectors q are in the reciprocal axes of the conventional cell. After ≡ comes the shortest equivalent one.", "The values leave out spin–orbit coupling.", "The remaining notes are on the crystal's structure and ground state.", "With spin–orbit coupling a gap in r²SCAN+rVV10 is usually too narrow, so it needn't be nearer the real one than the gap without."], "caution": "Some of these results are doubtful; see the notes after them.", "values": {"conductivity_W_per_m_K": 0.95, "conductivity_by_axis_W_per_m_K": {"a": 1.3, "b": 0.87, "c": 0.7}, "isotopically_pure_conductivity_W_per_m_K": 0.95, "conductivity_in_100_nm_grains_W_per_m_K": 0.83, "conductivity_by_axis_within_one_100_nm_grain_W_per_m_K": {"a": 1.1, "b": 0.79, "c": 0.61}, "frequency_below_which_heat_is_carried_in_100_nm_grains_cm-1": {"50%": 52, "90%": 148}, "percent_of_heat_by_the_lowest_three_branches_in_100_nm_grains": 55, "lattice_thermal_diffusivity_mm2_per_s": 0.67, "isochoric_heat_capacity_MJ_per_m3_K": 1.41, "heat_carriers": {"median_free_path_nm": 7.3, "median_speed_km_per_s": 1.9, "median_lifetime_ps": 4.0, "percent_of_heat_capacity_that_carries_half_the_heat": 1.3}, "frequency_below_which_heat_is_carried_cm-1": {"50%": 43, "90%": 133}, "percent_of_heat_by_frequency_cm-1": {"0 to 20": 14, "20 to 40": 33, "40 to 60": 15, "60 to 80": 12, "80 to 100": 6, "100 to 120": 7, "120 to 140": 3, "140 to 160": 2, "160 to 180": 1, "180 to 200": 3, "over 200": 3}, "percent_of_heat_by_branch": {"1": 16, "2": 21, "3": 26, "4": 5, "5": 2, "6": 3, "7 to 30": 28}, "modes_that_carry_the_most_heat": [{"branch": 3, "at": "q = (1/15, 0, 0)", "equivalent_wavevectors": 2, "frequency_cm-1": 21, "speed_km_per_s": 4.3, "lifetime_ps": 36, "percent_of_heat": 4.8}, {"branch": 3, "at": "q = (1/15, 0, 1/9)", "equivalent_wavevectors": 4, "frequency_cm-1": 29, "speed_km_per_s": 4.0, "lifetime_ps": 12, "percent_of_heat": 2.6}, {"branch": 3, "at": "q = (1/15, 1/3, 1/9)", "equivalent_wavevectors": 8, "frequency_cm-1": 39, "speed_km_per_s": 4.0, "lifetime_ps": 5.3, "percent_of_heat": 2.3}, {"branch": 2, "at": "q = (0, 0, 1/9)", "equivalent_wavevectors": 2, "frequency_cm-1": 13, "speed_km_per_s": 2.5, "lifetime_ps": 45, "percent_of_heat": 2.2}, {"branch": 1, "at": "q = (1/15, 0, 0)", "equivalent_wavevectors": 2, "frequency_cm-1": 12, "speed_km_per_s": 2.5, "lifetime_ps": 43, "percent_of_heat": 2.0}, {"branch": 3, "at": "q = (0, 1/3, 1/9)", "equivalent_wavevectors": 4, "frequency_cm-1": 29, "speed_km_per_s": 3.4, "lifetime_ps": 9.8, "percent_of_heat": 1.8}, {"branch": 3, "at": "q = (1/15, 1/3, 0)", "equivalent_wavevectors": 4, "frequency_cm-1": 35, "speed_km_per_s": 4.3, "lifetime_ps": 6.0, "percent_of_heat": 1.8}, {"branch": 3, "at": "q = (0, 1/3, 0)", "equivalent_wavevectors": 2, "frequency_cm-1": 25, "speed_km_per_s": 3.8, "lifetime_ps": 12, "percent_of_heat": 1.7}], "heat_capacity_weighted_anharmonic_linewidth_percent_of_frequency": 4.4, "cubic_forces_at_classical_thermal_displacements_percent_of_harmonic": 28, "four_phonon_percent_of_heat_carrying_phonons_scattering": 19, "tunnelling_percent_of_conductivity": 21}, "structure": {"cell": {"a": 4.585, "b": 17.621, "c": 7.234}, "sites": [["Sr", "4a", 0, 0.202, 0], ["Ca", "4a", 0, 0.0168, 0.282], ["Zn", "4a", 0, 0.41, 0.1233], ["Sb", "4a", 0, 0.1629, 0.5261], ["Sb", "4a", 0, 0.4365, 0.5027]], "relaxed_in": "r²SCAN+rVV10", "starting_structure": "a calculated one from the Open Quantum Materials Database"}, "ground_state": {"method": "r²SCAN+rVV10", "program": "dft", "energy_above_hull_meV_per_atom": 0, "magnetic_order": "none"}, "notes_on_the_results": {"notes": ["The conductivity would be 23% higher without four-phonon scattering, and unchanged in the relaxation-time approximation.", "Our own correction for the longest sound waves, which phono3py's mesh samples poorly, gives 9% of the conductivity.", "The grains' walls are taken to scatter every phonon. The conductivity in grains includes 0.20 W/(m K) of tunnelling, which was calculated again with the walls' scattering added to the modes' widths. The values by axis within one grain include tunnelling.", "Tunnelling isn't calculated again for the mean values without four-phonon scattering and with one isotope of each element, but is held at 0.20 W/(m K).", "By the fitted force constants, the lowest optical mode at Γ is 55 cm⁻¹, moving the atoms mostly along c, with 67% of its kinetic energy on Sr, 16% on Zn and 13% on Sb (12% on Sb2); and the lowest mode of the waves that double the cell, at the zone-boundary point q = (1, 0, 0) ≡ (0, 1, 0), is 27 cm⁻¹, moving the atoms mostly along c, with 64% of its kinetic energy on Sb (38% on Sb2 and 26% on Sb1), 22% on Zn and 11% on Ca. Under 40 cm⁻¹ the fit can be off by tens of cm⁻¹, and can hide a weak instability. A mode can be low because its atoms are heavy, so these shares needn't show which atom is held most loosely.", "At 600 K its phonons are strongly damped. Heat then also shifts their frequencies, which is left out, and can change the value by a third or more.", "A separate calculation of its harmonic spectrum, by frozen waves, found no imaginary mode at its own wavevectors.", "The remaining notes are on the crystal's structure and ground state.", "In r²SCAN+rVV10, a gap as narrow as this crystal's is often half the real one, or less."]}, "run_times": {"this_property": ["Drawing of randomly displaced supercells: 1 s on 4 vCPUs (AMD EPYC).", "r²SCAN+rVV10 single point, 146 runs: from 15 s (30 atoms, 24 k-points) to 77 s (50 atoms, 40 k-points) on 16 vCPUs, summing to 81 min.", "r²SCAN DFPT permittivity and Born charges with their ground state (10 atoms, 160 k-points, 630-point k-mesh for the density and further k-points of its own for the field's response): 1.7 min on 16 vCPUs (AMD EPYC).", "phono3py and FourPhonon, phonon Boltzmann transport with three-phonon scattering and randomly sampled four-phonon processes, after a fit of force constants to given forces (10 atoms, 810 three-phonon q-points): 4.1 min on 16 vCPUs (AMD EPYC).", "Together these used 23 vCPU-hours."]}}